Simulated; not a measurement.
{"formula": "VCuAu", "space_group": "P4/nmm", "property": "Bader charges", "method": {"name": "r²SCAN, with Bader's analysis of the density", "program": "our DFT code", "known_error": "In our tests on over 100 crystals, our DFT code's and VASP's mean charges of an element differed by 0.01 e in the median, and by about 0.3 e at most, in perchlorates, where our DFT code's match a calculation with all the electrons."}, "notes": ["A Bader charge is not an oxidation state: in a salt it's usually smaller, and in an alloy it also counts how the atoms share the space.", "Our own script averages the atoms' charges, and gives any maximum of the density on a bond between two like atoms of a non-metal or metalloid to those atoms.", "Electrons between the atoms, as in an electride, count as an atom's unless the density has a maximum there.", "The values leave out spin–orbit coupling."], "caution": "The crystal's structure or ground state is in some doubt; see the notes after the results.", "values": {"mean_charges_e": {"V": 0.49, "Cu": 0.13, "Au": -0.62}, "mean_basin_volumes_Å3": {"V": 12.9, "Cu": 11.6, "Au": 18.4}}, "structure": {"origin_choice": 2, "cell": {"a": 2.708, "c": 11.702}, "sites": [["V", "2c", 0.25, 0.25, 0.0857], ["Cu", "2c", 0.25, 0.25, 0.4317], ["Au", "2c", 0.25, 0.25, 0.7366]], "relaxed_in": "r²SCAN", "starting_structure": "a calculated one from the Alexandria database"}, "ground_state": {"method": "r²SCAN", "program": "our DFT code", "energy_above_hull_meV_per_atom": 80, "magnetic_order": "antiferromagnetic"}, "notes_on_the_results": {"notes": ["The remaining notes are on the crystal's structure and ground state.", "Only some starts reach its moments, and DFT often gives such a metal moments that the real one lacks, so this one's may not be real.", "In its magnetic order, a distortion strains the crystal by up to 0.5%, which is averaged out in the structure that is given."]}, "run_times": {"this_property": ["Our DFT code, r²SCAN single point with Bader charges, 2 runs (12 atoms, 486 k-points, spin-polarised): 38 to 62 s each on 16 vCPUs."]}}